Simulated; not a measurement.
{"formula": "VBO4", "space_group": "I-4", "property": "Raman spectrum", "method": {"name": "harmonic modes at Γ, from force constants, Born charges and Raman tensors by perturbation theory in r²SCAN, with Placzek's formula for a powder's areas at 532 nm and 300 K, off resonance", "program": "The DFT code, with our own scripts for the modes, their symmetries and their areas", "known_error": "In our tests on 40 insulators, half of 110 measured Raman lines were met within 1.4%, and nine in ten within 7%; the line of largest area was the one that is measured strongest in 8 of 10 crystals (whose spectra we took from memory), and no efficiency was set against a measured one."}, "notes": ["Strongest means of largest area. Widths aren't calculated, and a narrow line may stand taller.", "Only a few kinds of bond are examined in naming a mode's motion, so it may also stretch others.", "Wavevectors q are in the reciprocal axes of the conventional cell.", "The remaining notes are on the crystal's structure and ground state.", "In our tests on thirteen oxides of pentavalent V, the gap in r²SCAN was from 13% narrower than the measured one to 30% wider, and more often wider."], "caution": "Some of these results are doubtful; see the notes after them.", "structure": {"cell": {"a": 4.823, "c": 7.226}, "sites": [["V", "2a", 0, 0, 0], ["B", "2c", 0, 0.5, 0.25], ["O", "8g", 0.0997, 0.2727, 0.1342]], "relaxed_in": "r²SCAN", "starting_structure": "a calculated one from the Materials Project"}, "values": {"lines_allowed_by_symmetry": 11, "strongest_line_cm-1": 1068, "strongest_line_percent_of_area": 51, "strongest_line_efficiency_1e-9_per_cm_per_sr": 590, "total_efficiency_1e-9_per_cm_per_sr": 1200, "lines": [{"frequency_cm-1": 117, "symmetry": "E", "area_percent_of_strongest": 7, "kinetic_energy_and_motion": "O 98%; turns BO₄ groups"}, {"frequency_cm-1": 337, "symmetry": "A", "area_percent_of_strongest": 19, "kinetic_energy_and_motion": "O 100%; turns BO₄ groups"}, {"frequency_cm-1": 393, "symmetry": "A", "area_percent_of_strongest": 19, "kinetic_energy_and_motion": "O 100%; bends BO₄ groups"}, {"frequency_cm-1": 407, "symmetry": "B", "area_percent_of_strongest": 13, "kinetic_energy_and_motion": "O 82%; bends BO₄ groups"}, {"frequency_cm-1": 453, "symmetry": "E", "area_percent_of_strongest": 7, "kinetic_energy_and_motion": "O 61%, V 31%"}, {"frequency_cm-1": 461, "symmetry": "B", "area_percent_of_strongest": 3, "kinetic_energy_and_motion": "O 76%, V 19%; bends BO₄ groups"}, {"frequency_cm-1": 794, "symmetry": "E", "area_percent_of_strongest": 3, "kinetic_energy_and_motion": "B 69%, O 30%; stretches B–O antisymmetrically"}, {"frequency_cm-1": 796, "symmetry": "B", "area_percent_of_strongest": 2, "kinetic_energy_and_motion": "B 76%, O 23%; stretches B–O antisymmetrically"}, {"frequency_cm-1": 855, "symmetry": "E", "area_percent_of_strongest": 17, "kinetic_energy_and_motion": "O 60%, V 25%; stretches V–O"}, {"frequency_cm-1": 861, "symmetry": "B", "area_percent_of_strongest": 7, "kinetic_energy_and_motion": "O 68%, V 25%; stretches V–O"}, {"frequency_cm-1": 1068, "symmetry": "A", "area_percent_of_strongest": 100, "kinetic_energy_and_motion": "O 100%; stretches B–O symmetrically"}], "optical_modes_by_where_symmetry_allows_them": {"Raman": "3A", "Raman and infrared": "4B + 4E"}, "mean_electronic_permittivity": 3.43}, "ground_state": {"method": "r²SCAN", "program": "dft", "energy_above_hull_meV_per_atom": 17, "magnetic_order": "none"}, "notes_on_the_results": {"notes": ["In the vibration at 1068 cm⁻¹, with the largest move of an atom taken as 0.1 Å, the first-order changes of length include +0.09 Å for B–O (1.46 Å long) and −0.10 Å for V–O (1.70 Å long).", "Polar modes are given at their transverse frequencies, with only the Raman area that is scattered within about 15 cm⁻¹ of those. Their longitudinal and oblique waves scatter at other frequencies, up to 1129 cm⁻¹, and are left out of the lines, the total and the shares.", "Its harmonic spectrum, by frozen waves, leaves it unsettled whether any mode is imaginary. The lowest came out at 14i cm⁻¹ at the zone-boundary point q = (0, 0, 1).", "The remaining notes are on the crystal's structure and ground state.", "Learned potentials relaxed some other structures of this formula and put them higher, and DFT didn't calculate them, so one may still be lower."]}, "run_times": {"this_property": ["r²SCAN DFPT Γ-point phonons, permittivity and Born charges with their ground state (6 atoms, 5×5×5 k-mesh, further k-points of its own for the field's response): 10 s on 16 vCPUs (Intel Xeon).", "r²SCAN DFPT Raman tensors and χ⁽²⁾ with their ground state (6 atoms, 4×4×4 k-mesh, further k-points of its own for the field's response): 10 s on 16 vCPUs (AMD EPYC).", "Together these used 5.3 vCPU-minutes."]}}